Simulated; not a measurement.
{"formula": "Sr4Mn3Ge3O15", "space_group": "P6_3/m", "property": "phonon spectrum", "method": {"name": "harmonic phonons by finite displacements in r²SCAN+U", "program": "Our DFT code for the forces and phonopy 4.13 for the interpolation, with our own scripts for the force constants and sums", "known_error": "In our tests of r²SCAN, 11 of 136 crystals with a measured structure had an imaginary mode, and in 7 crystals whose lowest mode was at 20i to 73i cm⁻¹, VASP's lay within 9 cm⁻¹ of it."}, "notes": ["The force constants are from frozen waves at 4 distinct wavevectors, on a superlattice that is at least 12 Å across.", "The electrons are smeared by 0.15 eV, which weakens any anomaly that comes from the Fermi surface.", "The zone's boundary is listed only where a wave doubles the cell.", "r²SCAN can invent an imaginary mode in a magnetic metal: in our test it gave a stable ferromagnet (hcp Co) a large one, in two programs.", "The k-points can move a metal's low modes far: in our tests a denser mesh raised one by half in one metal, and made a large imaginary one real in another.", "The dispersion's lines are in the reciprocal axes of the conventional cell, and run from Γ up to the wave that doubles the primitive cell. A point with * is interpolated, which is least sure for the lowest branches, and can make a real mode imaginary. Only the lowest and the highest modes are listed, and … stands for the rest.", "A negative frequency is an imaginary one.", "The remaining notes are on the crystal's structure and ground state.", "r²SCAN+U can choose the wrong magnetic order, or give one to a crystal that really has none."], "caution": "Some of these results are doubtful; see the notes after them.", "values": {"has_imaginary_modes": true, "most_imaginary_frequency_cm-1": -373, "most_imaginary_at": "Γ", "highest_frequency_cm-1": 785, "optical_frequencies_at_gamma_cm-1": [-373, -312, -312, -76, -45, -45, -8, -8, 48, 71, 71, 100, 103, 105, 105, 105, 105, 109, 109, 111, 111, 121, 125, 130, 132, 132, 143, 144, 149, 149, 149, 149, 151, 162, 162, 164, 164, 167, 167, 173, 175, 175, 187, 190, 195, 195, 203, 213, 213, 215, 215, 228, 233, 234, 234, 248, 248, 249, 249, 254, 254, 256, 260, 277, 277, 278, 278, 283, 283, 285, 286, 308, 315, 315, 323, 323, 329, 332, 345, 345, 353, 353, 353, 368, 369, 369, 372, 372, 372, 379, 390, 390, 403, 403, 404, 404, 407, 418, 426, 428, 428, 445, 451, 453, 453, 458, 458, 461, 478, 487, 489, 489, 489, 489, 491, 491, 507, 507, 508, 514, 585, 585, 591, 632, 632, 688, 688, 688, 706, 706, 713, 716, 718, 718, 722, 722, 734, 735, 735, 743, 750, 757, 757, 764, 774, 774, 782], "frequencies_at_zone_boundary_cm-1": {"M": [-359, -320, -296, -68, -58, -51, 24, 29, 42, 46, 56, 58, 71, 78, 86, 88, 94, 96, 102, 110, 110, 115, 118, 121, 127, 128, 130, 134, 138, 139, 142, 142, 149, 150, 154, 154, 155, 161, 161, 164, 166, 168, 169, 173, 177, 182, 184, 190, 207, 212, 214, 215, 216, 218, 226, 233, 236, 243, 244, 244, 249, 251, 254, 258, 261, 264, 278, 281, 282, 282, 283, 289, 290, 294, 295, 315, 316, 318, 319, 324, 330, 339, 340, 348, 348, 349, 350, 358, 360, 371, 372, 379, 382, 385, 386, 398, 402, 410, 411, 423, 425, 429, 432, 432, 445, 447, 459, 459, 460, 464, 464, 477, 478, 484, 486, 487, 492, 493, 500, 501, 506, 508, 510, 580, 581, 587, 640, 658, 668, 683, 689, 696, 712, 714, 717, 717, 718, 718, 734, 735, 735, 735, 737, 748, 757, 762, 766, 766, 771, 785], "L": [-227, -227, -144, -144, -56, -56, 62, 62, 71, 71, 79, 79, 91, 91, 100, 100, 102, 102, 106, 106, 110, 110, 116, 116, 120, 120, 128, 128, 131, 131, 143, 143, 147, 147, 149, 149, 160, 160, 161, 161, 170, 170, 173, 173, 188, 188, 195, 195, 201, 201, 206, 206, 212, 212, 218, 218, 236, 236, 237, 237, 243, 243, 249, 249, 259, 259, 264, 264, 273, 273, 277, 277, 298, 298, 309, 309, 315, 315, 337, 337, 338, 338, 342, 342, 354, 354, 355, 355, 359, 359, 364, 364, 370, 370, 378, 378, 407, 407, 410, 410, 422, 422, 428, 428, 437, 437, 449, 449, 476, 476, 478, 478, 481, 481, 491, 491, 492, 492, 493, 493, 534, 534, 535, 535, 549, 549, 657, 657, 660, 660, 673, 673, 708, 708, 718, 718, 726, 726, 738, 738, 739, 739, 750, 750, 762, 762, 764, 764, 764, 764], "A": [-135, -135, -135, -135, -132, -132, 64, 64, 64, 64, 79, 79, 94, 94, 94, 94, 105, 105, 108, 108, 108, 108, 115, 115, 119, 119, 119, 119, 146, 146, 151, 151, 151, 151, 155, 155, 159, 159, 159, 159, 162, 162, 181, 181, 181, 181, 188, 188, 203, 203, 209, 209, 209, 209, 224, 224, 236, 236, 236, 236, 256, 256, 258, 258, 258, 258, 264, 264, 264, 264, 274, 274, 294, 294, 308, 308, 308, 308, 338, 338, 338, 338, 338, 338, 354, 354, 354, 354, 363, 363, 363, 363, 369, 369, 383, 383, 400, 400, 400, 400, 416, 416, 436, 436, 436, 436, 447, 447, 476, 476, 476, 476, 476, 476, 490, 490, 493, 493, 493, 493, 540, 540, 540, 540, 550, 550, 656, 656, 656, 656, 684, 684, 708, 708, 708, 708, 729, 729, 739, 739, 739, 739, 748, 748, 762, 762, 762, 762, 767, 767]}, "dispersion_cm-1": {"(ζ, 0, 0)": {"ζ = 0": [-373, -312, -312, -76, -45, -45, -8, -8, 0, 0, 0, 48, 71, 71, 100, 103, 105, 105, 105, 105, 109, 109, 111, 111, 121, "…", 750, 757, 757, 764, 774, 774, 782], "ζ = 1/4*": [-366, -316, -304, -73, -51, -48, 16, 19, 26, 32, 46, 50, 68, 79, 89, "…", 760, 765, 770, 773, 784], "ζ = 1/2": [-359, -320, -296, -68, -58, -51, 24, 29, 42, 46, 56, 58, 71, 78, 86, "…", 762, 766, 766, 771, 785]}, "(ζ, ζ, 0)": {"ζ = 0": [-373, -312, -312, -76, -45, -45, -8, -8, 0, 0, 0, 48, 71, 71, 100, 103, 105, 105, 105, 105, 109, 109, 111, 111, 121, "…", 750, 757, 757, 764, 774, 774, 782], "ζ = 1/3*": [-341, -341, -290, -67, -56, -56, 28, 28, 41, 56, 56, 63, 67, 67, 82, 90, 95, 107, 107, 109, 116, 116, "…", 748, 757, 764, 764, 769, 769, 785], "ζ = 1/2": [-359, -320, -296, -68, -58, -51, 24, 29, 42, 46, 56, 58, 71, 78, 86, "…", 762, 766, 766, 771, 785]}, "(0, 0, ζ)": {"ζ = 0": [-373, -312, -312, -76, -45, -45, -8, -8, 0, 0, 0, 48, 71, 71, 100, 103, 105, 105, 105, 105, 109, 109, 111, 111, 121, "…", 750, 757, 757, 764, 774, 774, 782], "ζ = 1/4*": [-306, -256, -256, 31, 32, 32, 43, 43, 55, 55, 61, 63, 63, 80, 89, 89, 96, 96, 100, 101, 114, 114, 118, "…", 747, 758, 758, 766, 769, 769, 772], "ζ = 1/2": [-135, -135, -135, -135, -132, -132, 64, 64, 64, 64, 79, 79, 94, 94, 94, 94, 105, 105, 108, 108, 108, 108, 115, 115, 119, 119, 119, 119, 146, 146, 151, 151, 151, 151, 155, 155, 159, 159, 159, 159, 162, 162, 181, 181, 181, 181, "…", 729, 729, 739, 739, 739, 739, 748, 748, 762, 762, 762, 762, 767, 767]}}, "density_of_states": {"bin_width_cm-1": 40, "percent_of_modes": [1, 4, 7, 10, 7, 7, 8, 5, 7, 6, 6, 6, 6, 1, 1, 0, 3, 4, 6, 3], "percent_imaginary": 3.4}, "mean_frequency_cm-1": null, "zero_point_energy_meV_per_atom": null, "vibrational_entropy_J_per_K_mol_atoms": null, "isochoric_heat_capacity_J_per_K_mol_atoms": null}, "structure": {"cell": {"a": 11.278, "c": 6.086}, "sites": [["Sr", "2c", "1/3", "2/3", 0.25], ["Sr", "6h", 0.115, 0.2782, 0.25], ["Mn", "6g", 0.5, 0, 0], ["Ge", "6h", 0.4076, 0.2225, 0.25], ["O", "6h", 0.0727, 0.6175, 0.25], ["O", "6h", 0.2271, 0.1373, 0.25], ["O", "6h", 0.4335, 0.0798, 0.25], ["O", "12i", 0.162, 0.4757, 0.506]], "relaxed_in": "r²SCAN+U (U = 1.7 eV on Mn)", "starting_structure": "a measured one from the Crystallography Open Database"}, "ground_state": {"method": "r²SCAN+U", "program": "our DFT code", "energy_above_hull_meV_per_atom": 0, "magnetic_order": "ferromagnetic"}, "notes_on_the_results": {"notes": ["The imaginary modes weren't calculated again with more k-points, although too few can make one where the bands are steep.", "There are imaginary modes at 4 of the 4 wavevectors that were calculated. The lowest calculated mode is 373i cm⁻¹ at Γ. It has 99% of its kinetic energy on O, and moves the atoms mostly along c. O moves furthest. So the crystal, as calculated, would distort at 0 K.", "The sums over the modes don't count as values, since they need every mode to be real. With every imaginary mode, which is 3.4% of all, taken as a real one of the same size, the sums over the zone give a mean frequency of 346 cm⁻¹, a zero-point energy of 64.3 meV per atom, and at 298 K an entropy of 21.3 and a heat capacity of 19.3 J/(K·mol of atoms). The lowest gap in the spectrum runs from 591 to 632 cm⁻¹.", "It's calculated as a metal, without LO–TO splitting, so if the real crystal has a gap, the top of each band of modes may be too low.", "The forces are those of its calculated ferromagnetic order at 0 K.", "The remaining notes are on the crystal's structure and ground state.", "The ground state's Fermi level lies about 0.5 eV above a gap of about 0.6 eV, with 4 electrons between them for every 50 atoms, and about 0.3 eV below a gap of about 0.9 eV, with 2 holes between them for every 50 atoms.", "The crystal comes out as a metal with its U, which suits insulators: a U favours moments, and an order of charges or orbitals that would open a gap can be missed."]}, "run_times": {"this_property": ["Our DFT code, r²SCAN+U single point, 133 runs (spin-polarised): from 46 s (50 atoms, 72 k-points) to 7.6 min (100 atoms, 36 k-points) on 16 vCPUs (AMD EPYC), summing to 11 h.", "phonopy, phonon spectrum and thermal properties from given force constants (50 atoms): 7 s on 4 vCPUs (Intel Xeon).", "phonopy, phonon density of states from given force constants (50 atoms): 5 s on 4 vCPUs (Intel Xeon).", "phonopy, phonon dispersion from given force constants (50 atoms): 3 s on 4 vCPUs (Intel Xeon).", "Together these used 178 vCPU-hours."]}}